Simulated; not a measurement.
{"formula": "SrC2", "space_group": "I4/mmm", "property": "band gap under pressure", "method": {"name": "r²SCAN, from cells of slightly less and more volume with the shape and atoms relaxed, at 0 K", "program": "dft", "known_error": "In our tests of r²SCAN on nine mostly stiff crystals without moments, the gap's dE/d ln V was on average 1.0 eV from the measured one and its dE/dP 7 meV per GPa, though a soft crystal's error per GPa can be many times that."}, "notes": ["The remaining notes are on the crystal's structure and ground state.", "The gap in r²SCAN is typically 20 to 30% too narrow, by our tests."], "caution": "Some of these results are doubtful; see the notes after them.", "values": {"gap_slope_with_pressure_meV_per_GPa": -66.0, "gap_slope_with_log_volume_eV": 3.36, "least_direct_gap_slope_with_log_volume_eV": 2.25, "hydrostatic_bulk_modulus_GPa": 50.8}, "structure": {"cell": {"a": 4.101, "c": 6.806}, "sites": [["Sr", "2a", 0, 0, 0], ["C", "4e", 0, 0, 0.408]], "relaxed_in": "r²SCAN", "starting_structure": "a calculated one from the Materials Project"}, "ground_state": {"method": "r²SCAN", "program": "dft", "energy_above_hull_meV_per_atom": 11, "band_gap_eV": 2.01, "magnetic_order": "none"}, "notes_on_the_results": {"notes": ["With 2% less and more volume (steps of 0.02 in ln V), and the shape and atoms relaxed, the pressure changes by +1.06 and −0.97 GPa, which is a bulk modulus of 50.8 GPa. Each 1% of volume changes a by 0.39% and c by 0.21%.", "The r²SCAN gap changes by −68 meV when squeezed and by +66 meV when stretched, so dE/d ln V is 3.36 eV and dE/dP is −66.0 meV per GPa.", "The least direct gap changes by −46 meV when squeezed and by +44 meV when stretched, so its dE/d ln V is 2.25 eV and its dE/dP is −44.4 meV per GPa.", "In this method a strain lowers the structure's energy, so it is mechanically unstable, and these results are for it with its symmetry kept."]}, "run_times": {"this_property": ["r²SCAN relaxation in a fixed cell, 5 runs (3 atoms, 9×9×9 k-mesh): from 6 s (1 step) to 10 s (4 steps) on 4 vCPUs (AMD EPYC), summing to 38 s.", "r²SCAN single point with band energies, 3 runs (3 atoms, bands at 62 k-points): from 5 s to 6 s (both of those: 144 k-points) on 4 vCPUs (AMD EPYC), summing to 17 s.", "Together these used 3.7 vCPU-minutes."]}}